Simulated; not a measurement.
{"material": "amorphous Al₀.₈Mg₀.₂O₁.₄ on 4H-SiC", "family": "amorphous insulators on GaN and silicon carbide", "design": {"channel": "4H-SiC", "host": "Al", "guest": "Mg", "share": 0.2, "nitrogen": 0}, "what": "one cell of amorphous Al₀.₈Mg₀.₂O₁.₄", "formula": "Al40Mg10O70", "method": "Quenched from the melt with the learned potential PET-MAD, which also gave the vibrations, and relaxed with its cell in r²SCAN (our DFT code). The gap with vibrations is from one snapshot, so its difference from the gap at rest is noisy. A gap is at Γ. It passes over one filled level for every 20 anions, and up to as many empty ones that are spread over fewer than ten atoms. Our DFT code is version 0.2.0, and VASP is version 6.6.1, in our patched build r10. PET-MAD gives forces in two ways, as the gradient of its energy and by a quicker direct prediction, which needn't agree with it. This cell was quenched with the gradient, and the glasses in the method's own check against measurements with the direct forces. The optical permittivity is from r²SCAN in VASP.", "check_against_measurements": {"summary": "Barriers for holes were compared with 18 photoemission values from three groups, mostly of simple oxides on GaN. A change of insulator within one group's values was 0.63 eV off, against 1.03 eV for predicting no change, but among the metal oxides alone it was hardly better than predicting no change. Barriers for electrons failed the same check (1.6 eV off, no better than no change), and oxynitrides, the interface's own dipole and the other properties are unchecked.", "properties": {"barrier for holes": {"bar": "missed, with an error in a change of 0.63 eV, where 0.5 was allowed and predicting no change gives 1.03", "least_change_taken_as_resolved": "0.65 eV"}}, "failed": {"barrier for electrons": "an error in a change of 1.63 eV, against a bar of 0.50 and 1.60 for predicting no change"}}, "known_limit": "Against 12 measured cases on GaN and SiC, ten of this method's conduction edges were within about 0.8 eV, as often high as low. MgO's was about 3 eV too low, and that of an oxide of Al and Ti 1.5 eV too high. So a change in the barrier for electrons between insulators was no better than predicting none.", "caveats": ["By our own rule, a cell is partly crystallised if its cations' strongest Bragg peak is over half a perfect crystal's. Glassy ones have 0.15 to 0.4 of it, and some lie between.", "The hybrid's gaps of these glasses can miss those of real films by about 2 eV either way. Silica's is 9.9 eV against a measured 8.9 (Afanas'ev and Stesmans, 2000), and MgO's barriers on GaN are 2.3 eV for holes and 0.1 for electrons, against a measured 1.2 and 2.8 (Supardan and colleagues, 2019)."], "quench_ps": 13.8, "partly_crystallised": false, "density_g_cm3": 2.888, "optical_permittivity_zz": 2.67, "gap_ev": {"r2scan": 4.036, "hse06": 5.091, "dielectric_dependent_pbe0": 7.052, "dielectric_dependent_pbe0_with_vibrations": 6.85}, "cations": {"Al": {"anions_around": 4.275, "median_bond_angstrom": 1.786}, "Mg": {"anions_around": 4.4, "median_bond_angstrom": 2.002}}, "largest_force_left_ev_angstrom": 0.014, "structure_from_learned_potential": {"lattice_angstrom": [[11.197, 0.0, 0.0], [0.0, 11.197, 0.0], [0.0, 0.0, 11.197]], "sites_fractional": [["Mg", 0.1223, 0.5378, 0.4705], ["Al", 0.1551, 0.9586, 0.138], ["Al", 0.1922, 0.7252, 0.6919], ["Al", 0.8708, 0.4249, 0.4512], ["Mg", 0.8262, 0.5495, 0.2263], ["O", 0.331, 0.8067, 0.3927], ["O", 0.0878, 0.4326, 0.9048], ["O", 0.9214, 0.2929, 0.0935], ["O", 0.0932, 0.1079, 0.5637], ["Al", 0.4325, 0.1423, 0.4793], ["O", 0.4558, 0.8972, 0.167], ["Al", 0.1418, 0.529, 0.0149], ["O", 0.3247, 0.6552, 0.6576], ["O", 0.087, 0.5107, 0.1655], ["Al", 0.6815, 0.1677, 0.859], ["Al", 0.079, 0.9383, 0.5559], ["O", 0.5111, 0.6387, 0.0865], ["Al", 0.0648, 0.6791, 0.1799], ["O", 0.0937, 0.262, 0.3273], ["Al", 0.5368, 0.7921, 0.0688], ["O", 0.1528, 0.2991, 0.1037], ["O", 0.6987, 0.1833, 0.4776], ["O", 0.5675, 0.7974, 0.3775], ["O", 0.6844, 0.2535, 0.2434], ["O", 0.0049, 0.0043, 0.1384], ["O", 0.7578, 0.6477, 0.9438], ["Al", 0.2118, 0.2232, 0.2313], ["O", 0.7358, 0.4633, 0.1148], ["Al", 0.417, 0.6144, 0.9636], ["O", 0.0919, 0.939, 0.4015], ["O", 0.1434, 0.4366, 0.6281], ["O", 0.459, 0.0452, 0.3556], ["Al", 0.8867, 0.3009, 0.6893], ["O", 0.5305, 0.5944, 0.5499], ["O", 0.7474, 0.2338, 0.7232], ["O", 0.263, 0.9671, 0.0204], ["O", 0.9133, 0.4175, 0.303], ["O", 0.2982, 0.5086, 0.0054], ["Al", 0.4538, 0.5627, 0.6874], ["Al", 0.3633, 0.1516, 0.8494], ["O", 0.2893, 0.4662, 0.4421], ["Mg", 0.0401, 0.7656, 0.8879], ["Mg", 0.8771, 0.6177, 0.6641], ["Al", 0.309, 0.8807, 0.8948], ["Al", 0.7656, 0.311, 0.1169], ["Mg", 0.9583, 0.957, 0.295], ["Al", 0.4489, 0.8871, 0.3279], ["Al", 0.7732, 0.0574, 0.422], ["Al", 0.9251, 0.0024, 0.0013], ["O", 0.5213, 0.1102, 0.606], ["O", 0.7701, 0.827, 0.7688], ["O", 0.9392, 0.5536, 0.5058], ["O", 0.513, 0.8362, 0.6575], ["Al", 0.0579, 0.0913, 0.7712], ["O", 0.3039, 0.2407, 0.5314], ["O", 0.4901, 0.2803, 0.4121], ["Al", 0.4033, 0.4027, 0.3536], ["Al", 0.811, 0.744, 0.0536], ["O", 0.4807, 0.3841, 0.0648], ["O", 0.7535, 0.6369, 0.3672], ["O", 0.8594, 0.8316, 0.3493], ["O", 0.9923, 0.2316, 0.7745], ["Al", 0.625, 0.5615, 0.4327], ["Al", 0.9044, 0.7007, 0.4268], ["O", 0.6854, 0.2657, 0.9852], ["Al", 0.3224, 0.3603, 0.0704], ["Al", 0.2403, 0.1283, 0.6121], ["O", 0.99, 0.96, 0.6916], ["O", 0.5102, 0.6055, 0.8327], ["O", 0.5324, 0.4902, 0.3204], ["O", 0.689, 0.7943, 0.1465], ["Mg", 0.591, 0.0996, 0.2413], ["O", 0.3849, 0.7679, 0.9641], ["Mg", 0.573, 0.4981, 0.1503], ["O", 0.0397, 0.0715, 0.9235], ["Al", 0.6559, 0.7022, 0.8217], ["Al", 0.3777, 0.0289, 0.1162], ["O", 0.7185, 0.593, 0.7259], ["Mg", 0.0421, 0.2614, 0.9584], ["Mg", 0.4434, 0.7469, 0.5287], ["O", 0.0602, 0.64, 0.7485], ["O", 0.3354, 0.2272, 0.9824], ["Al", 0.0232, 0.3626, 0.1996], ["O", 0.7715, 0.9987, 0.5691], ["Al", 0.1741, 0.8052, 0.3798], ["Al", 0.0638, 0.4782, 0.7574], ["O", 0.5174, 0.2039, 0.8527], ["Al", 0.461, 0.9761, 0.6764], ["O", 0.5031, 0.1184, 0.0955], ["Al", 0.7064, 0.823, 0.3042], ["O", 0.1507, 0.798, 0.5595], ["O", 0.2202, 0.1446, 0.7654], ["O", 0.904, 0.4485, 0.7441], ["O", 0.1064, 0.6793, 0.0194], ["Al", 0.6444, 0.3014, 0.3895], ["O", 0.1492, 0.8186, 0.2113], ["O", 0.9279, 0.3004, 0.5334], ["Al", 0.5183, 0.2482, 0.0046], ["O", 0.332, 0.0119, 0.5754], ["O", 0.9042, 0.8484, 0.9741], ["O", 0.9086, 0.6826, 0.1602], ["O", 0.7139, 0.4249, 0.4596], ["Al", 0.6761, 0.1184, 0.6279], ["O", 0.2504, 0.0728, 0.2102], ["O", 0.897, 0.7676, 0.5703], ["Al", 0.0148, 0.194, 0.4487], ["O", 0.3299, 0.3279, 0.2338], ["O", 0.3989, 0.4182, 0.6884], ["Al", 0.7081, 0.9317, 0.8667], ["O", 0.3936, 0.9965, 0.8232], ["O", 0.7051, 0.9879, 0.3022], ["O", 0.0686, 0.6757, 0.3597], ["Al", 0.2905, 0.3934, 0.5851], ["O", 0.6096, 0.8303, 0.9292], ["Mg", 0.7666, 0.4963, 0.8644], ["Al", 0.8458, 0.8881, 0.6496], ["O", 0.188, 0.8316, 0.8097], ["O", 0.7815, 0.0505, 0.9458], ["O", 0.6484, 0.0369, 0.7688], ["O", 0.9147, 0.0999, 0.3818]]}, "structure_after_r2scan": {"lattice_angstrom": [[10.996, -0.277, 0.129], [-0.277, 11.492, -0.067], [0.129, -0.067, 11.122]], "sites_fractional": [["Mg", 0.1365, 0.5545, 0.4842], ["Al", 0.1483, 0.9667, 0.1363], ["Al", 0.2007, 0.7084, 0.6966], ["Al", 0.8743, 0.4315, 0.4541], ["Mg", 0.8434, 0.5424, 0.2177], ["O", 0.3302, 0.8064, 0.3849], ["O", 0.0868, 0.4321, 0.9063], ["O", 0.9246, 0.29, 0.0938], ["O", 0.0771, 0.1438, 0.5801], ["Al", 0.4461, 0.1596, 0.4677], ["O", 0.4622, 0.905, 0.1685], ["Al", 0.1408, 0.5284, 0.0168], ["O", 0.3224, 0.6286, 0.6562], ["O", 0.0751, 0.5131, 0.1645], ["Al", 0.6777, 0.1614, 0.858], ["Al", 0.1185, 0.9145, 0.5785], ["O", 0.5122, 0.6432, 0.0866], ["Al", 0.066, 0.6848, 0.1777], ["O", 0.0926, 0.2681, 0.3286], ["Al", 0.5358, 0.7951, 0.0713], ["O", 0.1559, 0.3069, 0.1051], ["O", 0.6783, 0.1689, 0.4762], ["O", 0.5691, 0.8065, 0.3774], ["O", 0.6936, 0.2525, 0.2423], ["O", 0.9983, 0.0083, 0.142], ["O", 0.7641, 0.653, 0.9498], ["Al", 0.2119, 0.2292, 0.2301], ["O", 0.7476, 0.4607, 0.0972], ["Al", 0.4161, 0.6209, 0.9643], ["O", 0.0961, 0.9307, 0.4249], ["O", 0.1453, 0.4306, 0.6294], ["O", 0.4573, 0.0499, 0.3548], ["Al", 0.8762, 0.299, 0.6913], ["O", 0.5424, 0.5995, 0.5482], ["O", 0.7359, 0.2221, 0.7159], ["O", 0.2655, 0.9637, 0.0265], ["O", 0.908, 0.4111, 0.3034], ["O", 0.2998, 0.5105, 0.0082], ["Al", 0.4613, 0.5578, 0.6848], ["Al", 0.358, 0.1537, 0.849], ["O", 0.2968, 0.4654, 0.441], ["Mg", 0.0424, 0.7569, 0.8907], ["Mg", 0.8845, 0.6154, 0.6661], ["Al", 0.3098, 0.8776, 0.9004], ["Al", 0.7693, 0.3107, 0.111], ["Mg", 0.9693, 0.9585, 0.3102], ["Al", 0.4529, 0.8938, 0.3306], ["Al", 0.7723, 0.0565, 0.4256], ["Al", 0.9275, 0.0034, 0.9982], ["O", 0.4916, 0.0956, 0.6032], ["O", 0.7671, 0.8299, 0.7634], ["O", 0.9505, 0.5553, 0.5093], ["O", 0.4669, 0.8397, 0.6425], ["Al", 0.0503, 0.1039, 0.7603], ["O", 0.311, 0.2358, 0.52], ["O", 0.4993, 0.2921, 0.4037], ["Al", 0.4115, 0.4079, 0.3476], ["Al", 0.8158, 0.7523, 0.0572], ["O", 0.4887, 0.3896, 0.0548], ["O", 0.7695, 0.6194, 0.3674], ["O", 0.8571, 0.8321, 0.3537], ["O", 0.9753, 0.2332, 0.7832], ["Al", 0.6355, 0.5514, 0.4325], ["Al", 0.9052, 0.7007, 0.425], ["O", 0.6869, 0.2577, 0.9844], ["Al", 0.3253, 0.3656, 0.0666], ["Al", 0.2288, 0.1402, 0.6087], ["O", 0.0011, 0.9576, 0.6871], ["O", 0.5094, 0.6116, 0.8309], ["O", 0.5402, 0.5002, 0.3128], ["O", 0.6912, 0.8023, 0.1462], ["Mg", 0.6015, 0.099, 0.2311], ["O", 0.385, 0.7704, 0.971], ["Mg", 0.5827, 0.5072, 0.1393], ["O", 0.0436, 0.0772, 0.9173], ["Al", 0.6668, 0.6985, 0.8295], ["Al", 0.378, 0.0297, 0.1251], ["O", 0.7249, 0.5889, 0.7363], ["Mg", 0.0427, 0.2619, 0.9567], ["Mg", 0.4466, 0.7356, 0.5128], ["O", 0.0603, 0.6291, 0.7536], ["O", 0.3362, 0.232, 0.9832], ["Al", 0.024, 0.3617, 0.2022], ["O", 0.7655, 0.995, 0.5709], ["Al", 0.1718, 0.8058, 0.3755], ["Al", 0.0609, 0.4709, 0.7587], ["O", 0.5163, 0.201, 0.8507], ["Al", 0.412, 0.9691, 0.668], ["O", 0.5012, 0.1247, 0.0966], ["Al", 0.7083, 0.8372, 0.3007], ["O", 0.1562, 0.7658, 0.5595], ["O", 0.222, 0.1653, 0.7633], ["O", 0.8983, 0.4427, 0.749], ["O", 0.1154, 0.677, 0.0201], ["Al", 0.6578, 0.2949, 0.3902], ["O", 0.1402, 0.8321, 0.2121], ["O", 0.9158, 0.3065, 0.5334], ["Al", 0.5153, 0.2505, 0.0023], ["O", 0.2632, 0.9932, 0.6011], ["O", 0.9164, 0.8505, 0.9741], ["O", 0.909, 0.6877, 0.1587], ["O", 0.7133, 0.4191, 0.4664], ["Al", 0.6563, 0.1028, 0.6304], ["O", 0.2452, 0.081, 0.2104], ["O", 0.8956, 0.7619, 0.5712], ["Al", 0.0098, 0.2057, 0.4558], ["O", 0.3366, 0.3319, 0.2302], ["O", 0.4124, 0.4121, 0.6766], ["Al", 0.7022, 0.9312, 0.8604], ["O", 0.3772, 0.0002, 0.8227], ["O", 0.7086, 0.9931, 0.2988], ["O", 0.0682, 0.6775, 0.3514], ["Al", 0.2936, 0.3917, 0.5819], ["O", 0.6123, 0.8246, 0.9302], ["Mg", 0.7734, 0.4989, 0.8803], ["Al", 0.8519, 0.8878, 0.6415], ["O", 0.1952, 0.8181, 0.8087], ["O", 0.782, 0.044, 0.943], ["O", 0.636, 0.0312, 0.7722], ["O", 0.9178, 0.1008, 0.3875]]}, "run_times": ["r²SCAN and HSE06 on the channel's crystal in our DFT code (8 atoms): 8 s on 16 vCPUs (Intel Xeon).", "melt and quench of the insulator on the channel with PET-MAD, 10 runs (300 atoms): 950 to 1,777 s each on 16 vCPUs (AMD EPYC, Intel Xeon).", "r²SCAN relaxation of the stack in our DFT code, 10 runs (396 atoms): 153 to 339 s each on 16 vCPUs (Intel Xeon).", "melt, quench and vibrations of the glass with PET-MAD, on its energy's gradient, 6 runs (120 atoms): 5,809 to 6,019 s each on 4 vCPUs (AMD EPYC).", "r²SCAN relaxation of the glass in our DFT code, 6 runs (120 atoms): 62 to 354 s each on 16 vCPUs (AMD EPYC, Intel Xeon).", "levels of the glass in our DFT code, once with HSE06 and twice with dielectric-dependent PBE0, 6 runs (120 atoms): 157 to 385 s each on 16 vCPUs (AMD EPYC, Intel Xeon)."]}